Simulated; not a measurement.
{"material": "amorphous P₀.₆Mg₀.₄O₁.₆₃N₀.₁₈ on 4H-SiC", "family": "amorphous insulators on GaN and silicon carbide", "design": {"channel": "4H-SiC", "host": "P", "guest": "Mg", "share": 0.4, "nitrogen": 0.1}, "what": "one cell of amorphous P₀.₆Mg₀.₄O₁.₆₃N₀.₁₈", "formula": "Mg17N7O69P25", "method": "Quenched from the melt with the learned potential PET-MAD, which also gave the vibrations, and relaxed with its cell in r²SCAN (our DFT code). The gap with vibrations is from one snapshot, so its difference from the gap at rest is noisy. A gap is at Γ. It passes over one filled level for every 20 anions, and up to as many empty ones that are spread over fewer than ten atoms. The optical permittivity is from r²SCAN in VASP.", "check_against_measurements": {"summary": "Barriers for holes were compared with 18 photoemission values from three groups, mostly of simple oxides on GaN. A change of insulator within one group's values was 0.63 eV off, against 1.03 eV for predicting no change, but among the metal oxides alone it was hardly better than predicting no change. Barriers for electrons failed the same check (1.6 eV off, no better than no change), and oxynitrides, the interface's own dipole and the other properties are unchecked.", "properties": {"barrier for holes": {"bar": "missed, with an error in a change of 0.63 eV, where 0.5 was allowed and predicting no change gives 1.03", "least_change_taken_as_resolved": "0.65 eV"}}, "failed": {"barrier for electrons": "an error in a change of 1.63 eV, against a bar of 0.50 and 1.60 for predicting no change"}}, "known_limit": "Against 12 measured cases on GaN and SiC, ten of this method's conduction edges were within about 0.8 eV, as often high as low. MgO's was about 3 eV too low, and that of an oxide of Al and Ti 1.5 eV too high. So a change in the barrier for electrons between insulators was no better than predicting none.", "caveats": ["By our own rule, a cell is partly crystallised if its cations' strongest Bragg peak is over half a perfect crystal's. Glassy ones have 0.15 to 0.4 of it, and some lie between.", "The hybrid's gaps of these glasses can miss those of real films by about 2 eV either way. Silica's is 9.9 eV against a measured 8.9 (Afanas'ev and Stesmans, 2000), and MgO's barriers on GaN are 2.3 eV for holes and 0.1 for electrons, against a measured 1.2 and 2.8 (Supardan and colleagues, 2019)."], "quench_ps": 14.4, "partly_crystallised": false, "density_g_cm3": 2.053, "optical_permittivity_zz": 2.118, "gap_ev": {"r2scan": 5.034, "hse06": 6.024, "dielectric_dependent_pbe0": 9.025, "dielectric_dependent_pbe0_with_vibrations": 8.738}, "cations": {"Mg": {"anions_around": 4.588, "median_bond_angstrom": 2.014}, "P": {"anions_around": 3.92, "median_bond_angstrom": 1.55}}, "largest_force_left_ev_angstrom": 0.059, "structure_from_learned_potential": {"lattice_angstrom": [[12.494, 0.0, 0.0], [0.0, 12.494, 0.0], [0.0, 0.0, 12.494]], "sites_fractional": [["O", 0.0058, 0.6039, 0.2206], ["P", 0.9687, 0.3253, 0.1359], ["O", 0.9737, 0.3371, 0.8666], ["O", 0.8184, 0.8703, 0.985], ["O", 0.8488, 0.5341, 0.4755], ["N", 0.1275, 0.1498, 0.8614], ["Mg", 0.1552, 0.4945, 0.039], ["Mg", 0.0399, 0.6602, 0.8844], ["P", 0.5112, 0.2295, 0.3833], ["O", 0.0386, 0.921, 0.3515], ["O", 0.8879, 0.7055, 0.893], ["P", 0.7186, 0.2327, 0.2662], ["P", 0.6181, 0.6927, 0.6922], ["O", 0.9894, 0.9248, 0.8965], ["Mg", 0.9176, 0.5848, 0.35], ["Mg", 0.093, 0.2754, 0.9653], ["Mg", 0.9269, 0.8305, 0.414], ["Mg", 0.2821, 0.161, 0.3951], ["Mg", 0.8971, 0.2029, 0.4638], ["O", 0.0818, 0.6681, 0.6067], ["O", 0.4593, 0.6307, 0.0309], ["O", 0.2592, 0.4918, 0.6256], ["Mg", 0.0712, 0.0905, 0.7235], ["O", 0.2337, 0.9685, 0.1646], ["Mg", 0.1911, 0.8492, 0.0683], ["O", 0.8076, 0.198, 0.7752], ["O", 0.0899, 0.5214, 0.4684], ["P", 0.1005, 0.641, 0.4771], ["P", 0.7804, 0.6774, 0.2117], ["O", 0.9478, 0.0959, 0.3624], ["O", 0.6743, 0.5852, 0.6895], ["O", 0.6035, 0.4774, 0.8937], ["P", 0.7677, 0.4516, 0.1652], ["O", 0.7036, 0.7845, 0.6944], ["P", 0.8133, 0.7416, 0.9811], ["Mg", 0.852, 0.5634, 0.762], ["O", 0.6191, 0.3171, 0.6687], ["O", 0.8764, 0.4139, 0.1142], ["O", 0.3015, 0.7466, 0.0802], ["O", 0.1455, 0.0825, 0.4249], ["P", 0.3579, 0.3868, 0.4208], ["P", 0.0526, 0.4153, 0.8116], ["N", 0.7601, 0.1893, 0.5746], ["O", 0.9604, 0.2838, 0.2465], ["O", 0.5858, 0.2461, 0.4858], ["N", 0.8596, 0.6953, 0.0997], ["N", 0.1795, 0.1473, 0.0627], ["O", 0.0159, 0.8578, 0.5671], ["O", 0.8498, 0.4498, 0.6594], ["Mg", 0.9217, 0.1192, 0.1887], ["O", 0.1381, 0.7899, 0.9096], ["O", 0.777, 0.2414, 0.3678], ["O", 0.5434, 0.705, 0.7839], ["O", 0.3203, 0.4924, 0.3794], ["O", 0.8485, 0.0633, 0.9289], ["O", 0.5705, 0.587, 0.4268], ["N", 0.9564, 0.1401, 0.6255], ["O", 0.0727, 0.376, 0.099], ["P", 0.1756, 0.0845, 0.9529], ["P", 0.4992, 0.659, 0.4907], ["O", 0.2038, 0.6903, 0.4431], ["O", 0.0533, 0.7805, 0.1231], ["P", 0.0572, 0.0395, 0.3539], ["O", 0.4027, 0.646, 0.2203], ["O", 0.5955, 0.2058, 0.2883], ["Mg", 0.1397, 0.4077, 0.5626], ["O", 0.7269, 0.3213, 0.9511], ["O", 0.4439, 0.7339, 0.413], ["O", 0.698, 0.4842, 0.0667], ["O", 0.2725, 0.153, 0.2438], ["O", 0.7086, 0.3546, 0.2165], ["O", 0.1304, 0.9463, 0.7553], ["O", 0.5622, 0.7222, 0.5809], ["O", 0.0875, 0.3738, 0.7036], ["O", 0.9314, 0.3511, 0.5042], ["P", 0.8053, 0.8327, 0.633], ["P", 0.6739, 0.283, 0.5678], ["P", 0.3772, 0.495, 0.6179], ["P", 0.9998, 0.6734, 0.1228], ["N", 0.783, 0.5485, 0.2418], ["O", 0.0424, 0.6051, 0.028], ["Mg", 0.5443, 0.6626, 0.2802], ["P", 0.008, 0.7641, 0.6372], ["O", 0.8442, 0.9204, 0.7001], ["Mg", 0.5912, 0.4508, 0.7375], ["O", 0.7996, 0.502, 0.8929], ["Mg", 0.8517, 0.2289, 0.9189], ["O", 0.4438, 0.4879, 0.7162], ["O", 0.699, 0.7131, 0.9661], ["O", 0.9465, 0.2325, 0.056], ["Mg", 0.5655, 0.639, 0.9277], ["P", 0.2035, 0.0838, 0.1753], ["O", 0.7942, 0.8382, 0.514], ["P", 0.0861, 0.871, 0.836], ["O", 0.8878, 0.7223, 0.6488], ["N", 0.4483, 0.3329, 0.3514], ["O", 0.8389, 0.7306, 0.3039], ["O", 0.4419, 0.1347, 0.407], ["O", 0.2848, 0.5469, 0.0916], ["O", 0.7634, 0.1597, 0.1833], ["O", 0.0339, 0.7768, 0.7594], ["P", 0.8458, 0.171, 0.6669], ["O", 0.2625, 0.3134, 0.4541], ["O", 0.7276, 0.3844, 0.515], ["O", 0.4192, 0.4088, 0.5357], ["P", 0.3603, 0.6429, 0.1003], ["O", 0.4067, 0.6063, 0.5586], ["P", 0.8484, 0.4331, 0.5398], ["Mg", 0.3156, 0.6438, 0.3504], ["O", 0.2061, 0.969, 0.9525], ["O", 0.0033, 0.6937, 0.4265], ["O", 0.6661, 0.7125, 0.1968], ["P", 0.8992, 0.9696, 0.9804], ["O", 0.0844, 0.0821, 0.2317], ["O", 0.146, 0.4209, 0.8963], ["O", 0.008, 0.5322, 0.8016], ["O", 0.9456, 0.9896, 0.0888], ["P", 0.7106, 0.4394, 0.9424]]}, "structure_after_r2scan": {"lattice_angstrom": [[12.451, -0.267, 0.253], [-0.267, 12.391, 0.08], [0.253, 0.08, 12.54]], "sites_fractional": [["O", 0.0043, 0.6039, 0.2169], ["P", 0.9636, 0.326, 0.1338], ["O", 0.9686, 0.3375, 0.866], ["O", 0.8161, 0.8695, 0.9861], ["O", 0.8421, 0.5334, 0.4808], ["N", 0.1181, 0.155, 0.8585], ["Mg", 0.1555, 0.5017, 0.0358], ["Mg", 0.0396, 0.6589, 0.8782], ["P", 0.504, 0.2227, 0.3873], ["O", 0.0397, 0.9222, 0.3449], ["O", 0.8927, 0.7087, 0.8954], ["P", 0.7118, 0.2233, 0.2673], ["P", 0.6285, 0.6914, 0.6938], ["O", 0.9933, 0.9211, 0.8975], ["Mg", 0.9135, 0.5804, 0.3496], ["Mg", 0.087, 0.2808, 0.9614], ["Mg", 0.9338, 0.8223, 0.4124], ["Mg", 0.2709, 0.1713, 0.3884], ["Mg", 0.8852, 0.1939, 0.4624], ["O", 0.0824, 0.6629, 0.6052], ["O", 0.4575, 0.6348, 0.0311], ["O", 0.2686, 0.4906, 0.6385], ["Mg", 0.0516, 0.0886, 0.7275], ["O", 0.2333, 0.9823, 0.1581], ["Mg", 0.1979, 0.8582, 0.064], ["O", 0.7916, 0.2007, 0.7783], ["O", 0.0995, 0.5157, 0.4719], ["P", 0.104, 0.6366, 0.4767], ["P", 0.7841, 0.6759, 0.2145], ["O", 0.9373, 0.0888, 0.3577], ["O", 0.686, 0.5855, 0.6957], ["O", 0.603, 0.4707, 0.8996], ["P", 0.7648, 0.4484, 0.1667], ["O", 0.7124, 0.7888, 0.7002], ["P", 0.8152, 0.7393, 0.9836], ["Mg", 0.8485, 0.5534, 0.7515], ["O", 0.6024, 0.3065, 0.6703], ["O", 0.8741, 0.4142, 0.1131], ["O", 0.3096, 0.7603, 0.0804], ["O", 0.1325, 0.0933, 0.4192], ["P", 0.369, 0.3918, 0.4287], ["P", 0.049, 0.4182, 0.8071], ["N", 0.7482, 0.1844, 0.5793], ["O", 0.9509, 0.2831, 0.2443], ["O", 0.5752, 0.2261, 0.4904], ["N", 0.863, 0.6965, 0.1008], ["N", 0.1789, 0.1583, 0.0549], ["O", 0.0312, 0.8551, 0.5616], ["O", 0.834, 0.4319, 0.6573], ["Mg", 0.9152, 0.1171, 0.1871], ["O", 0.1445, 0.7943, 0.9036], ["O", 0.7662, 0.2272, 0.3687], ["O", 0.5465, 0.6995, 0.7822], ["O", 0.3409, 0.5002, 0.3877], ["O", 0.8571, 0.0622, 0.9206], ["O", 0.5784, 0.5842, 0.4243], ["N", 0.9444, 0.144, 0.6273], ["O", 0.0703, 0.3789, 0.0959], ["P", 0.1709, 0.0935, 0.9474], ["P", 0.5142, 0.6575, 0.4927], ["O", 0.2077, 0.6946, 0.4434], ["O", 0.059, 0.7839, 0.1194], ["P", 0.0502, 0.0428, 0.3477], ["O", 0.4042, 0.66, 0.221], ["O", 0.5867, 0.1952, 0.2908], ["Mg", 0.156, 0.407, 0.5647], ["O", 0.7215, 0.3162, 0.9592], ["O", 0.4609, 0.7349, 0.4186], ["O", 0.6969, 0.4807, 0.0703], ["O", 0.2674, 0.1701, 0.2357], ["O", 0.706, 0.3478, 0.2208], ["O", 0.1329, 0.9545, 0.751], ["O", 0.5855, 0.7172, 0.5783], ["O", 0.0852, 0.3739, 0.7009], ["O", 0.9148, 0.3471, 0.4917], ["P", 0.8192, 0.8349, 0.6375], ["P", 0.6599, 0.2733, 0.5698], ["P", 0.3873, 0.4943, 0.6272], ["P", 0.0022, 0.6753, 0.1195], ["N", 0.7803, 0.545, 0.2437], ["O", 0.043, 0.6083, 0.0232], ["Mg", 0.5459, 0.6663, 0.281], ["P", 0.0169, 0.7628, 0.6354], ["O", 0.8643, 0.9205, 0.7038], ["Mg", 0.5978, 0.4418, 0.7426], ["O", 0.8001, 0.498, 0.8915], ["Mg", 0.8463, 0.2277, 0.9184], ["O", 0.4533, 0.4848, 0.7225], ["O", 0.7011, 0.7039, 0.9717], ["O", 0.9405, 0.2331, 0.0548], ["Mg", 0.5669, 0.6343, 0.9271], ["P", 0.2013, 0.0967, 0.1682], ["O", 0.808, 0.8427, 0.5197], ["P", 0.0917, 0.8741, 0.8329], ["O", 0.8937, 0.7218, 0.651], ["N", 0.4567, 0.3342, 0.3585], ["O", 0.8429, 0.727, 0.3062], ["O", 0.4227, 0.1317, 0.4063], ["O", 0.2773, 0.5598, 0.1019], ["O", 0.7559, 0.153, 0.1822], ["O", 0.0438, 0.7763, 0.7556], ["P", 0.8334, 0.1744, 0.6701], ["O", 0.2658, 0.3205, 0.4608], ["O", 0.7125, 0.3776, 0.5119], ["O", 0.4266, 0.4095, 0.5428], ["P", 0.3602, 0.6545, 0.1036], ["O", 0.4203, 0.6078, 0.5683], ["P", 0.8356, 0.4254, 0.5363], ["Mg", 0.3251, 0.6519, 0.3576], ["O", 0.2072, 0.9803, 0.9467], ["O", 0.0077, 0.6839, 0.4255], ["O", 0.6729, 0.7146, 0.1998], ["P", 0.901, 0.969, 0.9772], ["O", 0.0799, 0.0893, 0.2261], ["O", 0.1408, 0.4313, 0.8897], ["O", 0.0032, 0.5329, 0.7923], ["O", 0.9429, 0.9926, 0.0848], ["P", 0.7088, 0.4348, 0.9469]]}, "run_times": ["r²SCAN and HSE06 on the channel's crystal in our DFT code (8 atoms): 8 s on 16 vCPUs (Intel Xeon).", "melt, quench and vibrations of the glass with PET-MAD, 6 runs (118 atoms): 2,331 to 2,691 s each on 4 vCPUs (AMD EPYC).", "r²SCAN relaxation of the glass in our DFT code, 5 runs (118 atoms): 237 to 1,331 s each on 16 vCPUs (Intel Xeon).", "levels of the glass in our DFT code, once with HSE06 and twice with dielectric-dependent PBE0, 5 runs (118 atoms): 442 to 679 s each on 16 vCPUs (Intel Xeon).", "r²SCAN relaxation of the glass in our DFT code, with no result: 1,671 s on 16 vCPUs (Intel Xeon).", "melt and quench of the insulator on the channel with PET-MAD, 10 runs (292 atoms): 684 to 2,014 s each on 16 vCPUs (AMD EPYC, Intel Xeon).", "r²SCAN relaxation of the stack in our DFT code, 10 runs (388 atoms): 291 to 726 s each on 16 vCPUs (AMD EPYC, Intel Xeon)."]}